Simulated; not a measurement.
{"formula": "TlAgSeO4", "space_group": "I-4", "property": "Bader charges", "method": {"name": "r²SCAN, with Bader's analysis of the density", "program": "our DFT code", "known_error": "In our tests on over 100 crystals, our DFT code's and VASP's mean charges of an element differed by 0.01 e in the median, and by about 0.3 e at most, in perchlorates, where our DFT code's match a calculation with all the electrons."}, "notes": ["A Bader charge is not an oxidation state: in a salt it's usually smaller, and in an alloy it also counts how the atoms share the space.", "Our own script averages the atoms' charges, and gives any maximum of the density on a bond between two like atoms of a non-metal or metalloid to those atoms.", "The values leave out spin–orbit coupling.", "The remaining notes are on the crystal's structure and ground state.", "r²SCAN puts Cu's and Ag's filled d levels too high, so such a compound's gap is typically 0.8 to 1.5 eV too narrow, and can close.", "With spin–orbit coupling a gap in r²SCAN is usually too narrow, so it needn't be nearer the real one than the gap without."], "caution": "The crystal's structure or ground state is in some doubt; see the notes after the results.", "values": {"mean_charges_e": {"Tl": 0.81, "Ag": 0.72, "Se": 2.9, "O": -1.11}, "mean_basin_volumes_Å3": {"Tl": 28.6, "Ag": 20.4, "Se": 8.5, "O": 16.8}}, "structure": {"cell": {"a": 6.492, "c": 6.206}, "sites": [["Tl", "2a", 0, 0, 0], ["Ag", "2b", 0, 0, 0.5], ["Se", "2c", 0, 0.5, 0.25], ["O", "8g", 0.1201, 0.3263, 0.3996]], "relaxed_in": "r²SCAN", "starting_structure": "a calculated one from the Alexandria database"}, "ground_state": {"method": "r²SCAN", "program": "our DFT code", "energy_above_hull_meV_per_atom": 44, "magnetic_order": "none"}, "notes_on_the_results": {"notes": ["The basins leave out 5% of the cell, where the density is under 0.001 electrons per bohr³.", "The remaining notes are on the crystal's structure and ground state.", "The crystal's relaxation moved far from the starting structure."]}, "run_times": {"this_property": ["Our DFT code, r²SCAN single point with Bader charges (7 atoms, 288 k-points): 21 s on 4 vCPUs (Intel Xeon)."]}}